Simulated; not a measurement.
{"formula": "BaLuCuS3", "space_group": "Cmcm", "property": "effective masses", "method": {"name": "r²SCAN without spin–orbit coupling or phonons, as the bare bands' conductivity masses, averaged over each edge's carriers at 300 K", "program": "The DFT code and BoltzTraP2 26.3.1", "known_error": "In our tests against HSE06 with spin–orbit coupling, r²SCAN's mean masses were 8% off for the electrons of 12 semiconductors and 13% off for the holes of nine, which were mostly too light."}, "notes": ["A carrier's mass is the harmonic mean over directions.", "The distance to the next band is the least at one k-point, among the states within 0.1 eV of the edge.", "Coordinates of k are in the reciprocal axes of the conventional cell.", "The remaining notes are on the crystal's structure and ground state.", "r²SCAN puts Cu's and Ag's filled d levels too high, so such a compound's gap is typically 0.6 to 1.1 eV too narrow, and can close."], "values": {"electron_mass_mₑ": 0.57, "electron_masses_by_direction_mₑ": {"along a": 0.34, "along b": 0.81, "along c": 0.92}, "electron_density_of_states_mass_mₑ": 0.62, "effective_density_of_conduction_states_at_300_K_per_cm3": 1.2e+19, "conduction_bottom_at": "zone-boundary point k = (0, 1, 0)", "distance_to_the_next_conduction_band_eV": 0.56, "hole_mass_mₑ": 0.95, "hole_masses_by_direction_mₑ": {"along a": 0.5, "along c": 1.4, "along b": 2.3}, "hole_density_of_states_mass_mₑ": 1.1, "effective_density_of_valence_states_at_300_K_per_cm3": 2.7e+19, "valence_top_at": "Γ", "distance_to_the_next_valence_band_eV": 0.04}, "structure": {"cell": {"a": 3.96, "b": 13.504, "c": 10.054}, "sites": [["Ba", "4c", 0, 0.2563, 0.25], ["Lu", "4a", 0, 0, 0], ["Cu", "4c", 0, 0.5328, 0.25], ["S", "4c", 0, 0.9359, 0.25], ["S", "8f", 0, 0.3703, 0.5597]], "relaxed_in": "r²SCAN", "starting_structure": "a calculated one, made by putting other elements into a structure from the Materials Project or the Crystallography Open Database and relaxing it with the learned potential PET-OMat"}, "ground_state": {"method": "r²SCAN", "program": "dft", "energy_above_hull_meV_per_atom": 0, "magnetic_order": "none"}, "run_times": {"this_property": ["r²SCAN single point with band energies (12 atoms, 48 k-points, bands at 48 k-points): 31 s on 4 vCPUs (Intel Xeon).", "r²SCAN single point with band energies, 5 runs (12 atoms, 48 k-points): from 10 s (bands at 189 k-points) to 29 s (bands at 136 k-points) on 16 vCPUs, summing to 94 s.", "BoltzTraP2, band interpolation and Boltzmann transport (12 atoms, 6 bands, 587 irreducible k-points): 14 s on 4 vCPUs (Intel Xeon).", "Together these used 28 vCPU-minutes."]}}